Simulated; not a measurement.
{"formula": "YNi3AlB", "space_group": "P6/mmm", "property": "relaxed structure and formation energy", "method": {"name": "r²SCAN", "program": "dft", "known_error": "On alloys and other crystals with few anions or none in our tests, it missed measured formation enthalpies by 0.05 eV per atom and volumes by 1.5% on average. Its competing phases and elements may have used any of our builds. Put on one zero, their energies agreed within 0.13 meV per atom in nine of ten, but about one magnetic run in fifty ended in another state."}, "notes": ["A learned potential took the relaxation's first steps, and DFT finished it. No distortion of lower symmetry was looked for, except any that an order of spins or orbitals brings, so the crystal may be unstable against one.", "The hull is built from a list of measured and predicted phases of these elements, in the same method. Most of those were relaxed by a learned potential and then loosely by DFT, which in a few left the potential's cell as it was.", "In our tests the cohesive energies of 22 transition metals missed by 0.4 eV per atom on average, and a compound carries its elements' errors in proportion.", "The states at the Fermi level are averaged over about 0.1 eV.", "A label such as Y1 counts that element's sites, in the structure's order.", "Our list of phases has no other structure of this formula, so none was compared."], "structure": {"cell": {"a": 5.182, "c": 6.643}, "sites": [["Y", "1a", 0, 0, 0], ["Y", "1b", 0, 0, 0.5], ["Ni", "6i", 0.5, 0, 0.2965], ["Al", "2c", "1/3", "2/3", 0], ["B", "2d", "1/3", "2/3", 0.5]], "relaxed_in": "r²SCAN", "before_relaxation": {"source": "a calculated one, made by putting other elements into a structure from the Materials Project or the Crystallography Open Database and relaxing it with the learned potential PET-OMat", "space_group": "P6/mmm", "cell": {"a": 5.17, "c": 6.739}, "sites": [["Y", "1a", 0, 0, 0], ["Y", "1b", 0, 0, 0.5], ["Ni", "6i", 0.5, 0, 0.2953], ["Al", "2c", "1/3", "2/3", 0], ["B", "2d", "1/3", "2/3", 0.5]]}}, "values": {"formation_energy_eV_per_atom": -0.599, "energy_above_hull_meV_per_atom": 0, "cohesive_energy_eV_per_atom": 5.24, "band_gap_eV": 0.0, "states_at_fermi_level_per_eV_per_atom": 0.63, "unenhanced_sommerfeld_coefficient_mJ_per_K2_per_mol_of_atoms": 1.49, "density_g_per_cm3": 6.51, "volume_Å3_per_atom": 12.87, "magnetic_order": "none", "dimensions_of_bonding": 3, "is_polar": false, "nearest_neighbours_Å": {"Ni–B": 2.02, "Ni–Al": 2.47, "Y–Ni": 2.92, "Y–Al": 2.99}, "neighbours": {"Y1": "6 Al at 2.99 Å, 12 Ni at 3.25 Å and 2 Y at 3.32 Å", "Y2": "12 Ni at 2.92 Å, 6 B at 2.99 Å and 2 Y at 3.32 Å", "Ni": "2 B at 2.02 Å (96° apart), 2 Al at 2.47 Å, 5 Ni (4 at 2.59 and 1 at 2.70 Å) and 4 Y (2 at 2.92 and 2 at 3.25 Å)", "Al": "6 Ni at 2.47 Å, 3 Y at 2.99 Å and 3 Al at 2.99 Å", "B": "6 Ni at 2.02 Å and 3 Y at 2.99 Å"}, "lowest_mixture_of_other_formulas": [{"formula": "YNi3Al2", "space_group": "P6/mmm", "share_of_atoms": 0.4, "formation_energy_eV_per_atom": -0.611, "structure_is_by_analogy": true}, {"formula": "YNi2B2", "space_group": "C2/c", "share_of_atoms": 0.333, "formation_energy_eV_per_atom": -0.594, "structure_is_from": "the Materials Project"}, {"formula": "YNi4B", "space_group": "P6/mmm", "share_of_atoms": 0.2, "formation_energy_eV_per_atom": -0.464, "structure_is_from": "the Materials Project"}, {"formula": "NiAl", "space_group": "Pm-3m", "share_of_atoms": 0.067, "formation_energy_eV_per_atom": -0.676, "structure_is_from": "the Materials Project"}], "energy_above_that_mixture_meV_per_atom": -19}, "notes_on_the_results": {"notes": ["The formation energy is relative to hcp Y (ferromagnetic in r²SCAN, unlike the real metal; the moments lower that metal by about 40 meV per Y atom), ferromagnetic fcc Ni, fcc Al and α-rhombohedral B.", "No lower state came from starting with parallel or opposed spins."]}, "run_times": {"relaxation_and_ground_state": ["The learned potential PET-OMat, first guess at the structure, which DFT may not use (12 atoms): 8 s on 4 vCPUs (AMD EPYC).", "r²SCAN single point, 7 runs (12 atoms): from 8 s (294 k-points, light settings) to 17 s (800 k-points) on 4 vCPUs (AMD EPYC), summing to 88 s.", "r²SCAN single point, 4 runs (spin-polarised, light settings): from 12 s to 13 s (both of those: 12 atoms, 294 k-points) on 16 vCPUs (AMD EPYC), summing to 49 s.", "r²SCAN relaxation (12 atoms, 294 k-points, 6 steps): 9 s on 16 vCPUs (AMD EPYC).", "r²SCAN single point with band energies (12 atoms, 384 k-points, bands at 146 k-points): 10 s on 16 vCPUs (AMD EPYC).", "Together these used 25 vCPU-minutes."]}}